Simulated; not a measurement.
{"formula": "C9H17NO6", "space_group": "P2_1", "property": "infrared spectrum", "method": {"name": "r²SCAN+rVV10, from the harmonic vibrations at Γ and the Born charges, with the response to a field in r²SCAN", "program": "dft", "known_error": "In our tests of r²SCAN on 200 measured infrared and Raman lines of 41 crystals, half of the frequencies were within 1.6% and nine in ten within 7%, soft ones worst, but no intensity was compared with a measurement."}, "notes": ["By symmetry, the optical modes are 98A + 97B, seen in both Raman and infrared spectra.", "Only a few kinds of bond are examined in naming a mode's motion, so it may also stretch others.", "The lines are at their harmonic, transverse frequencies. Stability away from Γ wasn't calculated. Intensities are areas, averaged over directions and for a mole of the formula as it's written. A relative one has the largest as 100. Brackets give the direction of the field that is absorbed. Only the main shares of the kinetic energy are given.", "The remaining notes are on the crystal's structure and ground state.", "The gap in r²SCAN+rVV10 is typically 20 to 30% too narrow, by our tests."], "caution": "Some of these results are doubtful; see the notes after them.", "structure": {"cell": {"a": 4.753, "b": 16.596, "c": 6.528, "beta": 100.17}, "sites": [["C", "2a", -0.0043, 0, 0.2724], ["C", "2a", 0.0178, 0.7551, 0.1664], ["C", "2a", 0.0573, 0.1655, 0.8216], ["C", "2a", 0.1327, 0.9499, 0.6321], ["C", "2a", 0.1987, 0.2051, 0.1763], ["C", "2a", 0.2927, 0.1525, 1.0103], ["C", "2a", 0.2481, 0.9758, 0.4371], ["C", "2a", 0.3817, 0.9345, 0.8086], ["C", "2a", 0.4237, 0.2219, 0.3662], ["H", "2a", 0.0079, 0.1789, 0.2217], ["H", "2a", 0.0471, 0.8136, 0.8837], ["H", "2a", 0.0157, 1.0018, 0.6791], ["H", "2a", 0.0774, 0.2933, 0.7284], ["H", "2a", 0.1276, 0.628, 0.1647], ["H", "2a", 0.1218, 0.1506, 0.6741], ["H", "2a", 0.2319, 0.3979, 0.4794], ["H", "2a", 0.3229, 0.0899, 0.0583], ["H", "2a", 0.2465, 0.7671, 0.1961], ["H", "2a", 0.2765, 0.318, 0.0553], ["H", "2a", 0.2168, 0.4747, 1.0115], ["H", "2a", 0.3376, 0.2575, 0.4811], ["H", "2a", 0.38, 0.9093, 0.2231], ["H", "2a", 0.3805, 0.0296, 0.4763], ["H", "2a", 0.4996, 0.1738, 0.9798], ["H", "2a", 0.395, 0.7548, 0.6746], ["H", "2a", 0.4973, 0.6646, 0.5642], ["O", "2a", 0.0276, 0.4576, 0.8978], ["O", "2a", 0.0444, 0.3815, 0.4025], ["O", "2a", 0.1635, 0.5544, 0.6945], ["O", "2a", 0.3943, 0.8706, 0.9129], ["O", "2a", 0.4158, 0.9127, 0.3743], ["O", "2a", 0.4371, 0.491, 0.1621], ["N", "2a", 0.1015, 0.2805, 0.0537]], "relaxed_in": "r²SCAN+rVV10", "starting_structure": "a measured one from the Crystallography Open Database"}, "values": {"infrared_active_lines": 195, "strongest_line_cm-1": 1845, "its_intensity_km_per_mol": 1991, "total_intensity_km_per_mol": 16895, "highest_polar_longitudinal_frequency_cm-1": 3607, "lines": [{"frequency_cm-1": 21, "symmetry": "A (∥ b)", "relative_intensity": 0, "raman_active": true, "kinetic_energy": "O 44%, C 44%", "motion": "shifts C₄H₅O₆ groups"}, {"frequency_cm-1": 42, "symmetry": "A (∥ b)", "relative_intensity": 0, "raman_active": true, "kinetic_energy": "O 50%, C 37%", "motion": "shifts C₄H₅O₆ groups"}, {"frequency_cm-1": 55, "symmetry": "A (∥ b)", "relative_intensity": 0, "raman_active": true, "kinetic_energy": "C 62%, O 22%", "motion": "shifts C₅H₁₂N groups"}, {"frequency_cm-1": 59, "symmetry": "B (⊥ b)", "relative_intensity": 0, "raman_active": true, "kinetic_energy": "C 56%, O 29%"}, {"frequency_cm-1": 67, "symmetry": "A (∥ b)", "relative_intensity": 0, "raman_active": true, "kinetic_energy": "C 66%, O 17%", "motion": "shifts C₅H₁₂N groups"}, {"frequency_cm-1": 73, "symmetry": "B (⊥ b)", "relative_intensity": 0, "raman_active": true, "kinetic_energy": "O 44%, C 44%", "motion": "shifts C₄H₅O₆ groups"}, {"frequency_cm-1": 81, "symmetry": "B (⊥ b)", "relative_intensity": 0, "raman_active": true, "kinetic_energy": "C 56%, O 30%"}, {"frequency_cm-1": 91, "symmetry": "B (⊥ b)", "relative_intensity": 0, "raman_active": true, "kinetic_energy": "O 47%, C 40%"}, {"frequency_cm-1": 95, "symmetry": "A (∥ b)", "relative_intensity": 0, "raman_active": true, "kinetic_energy": "O 65%, C 24%", "motion": "bends C₄H₅O₆ groups"}, {"frequency_cm-1": 107, "symmetry": "B (⊥ b)", "relative_intensity": 0, "raman_active": true, "kinetic_energy": "O 52%, C 34%"}, {"frequency_cm-1": 111, "symmetry": "A (∥ b)", "relative_intensity": 0, "raman_active": true, "kinetic_energy": "O 47%, C 36%"}, {"frequency_cm-1": 114, "symmetry": "B (⊥ b)", "relative_intensity": 0, "raman_active": true, "kinetic_energy": "O 44%, C 36%, H 17%"}, {"frequency_cm-1": 115, "symmetry": "A (∥ b)", "relative_intensity": 0, "raman_active": true, "kinetic_energy": "O 56%, C 29%"}, {"frequency_cm-1": 118, "symmetry": "A (∥ b)", "relative_intensity": 0, "raman_active": true, "kinetic_energy": "C 45%, O 36%, H 16%"}, {"frequency_cm-1": 127, "symmetry": "B (⊥ b)", "relative_intensity": 0, "raman_active": true, "kinetic_energy": "O 53%, C 29%"}, {"frequency_cm-1": 130, "symmetry": "A (∥ b)", "relative_intensity": 0, "raman_active": true, "kinetic_energy": "O 47%, C 36%"}, {"frequency_cm-1": 130, "symmetry": "B (⊥ b)", "relative_intensity": 0, "raman_active": true, "kinetic_energy": "O 45%, C 32%"}, {"frequency_cm-1": 135, "symmetry": "B (⊥ b)", "relative_intensity": 0, "raman_active": true, "kinetic_energy": "O 43%, C 38%, H 16%"}, {"frequency_cm-1": 137, "symmetry": "B (⊥ b)", "relative_intensity": 0, "raman_active": true, "kinetic_energy": "C 43%, O 31%, H 19%"}, {"frequency_cm-1": 139, "symmetry": "A (∥ b)", "relative_intensity": 0, "raman_active": true, "kinetic_energy": "C 44%, H 29%, O 24%", "motion": "turns C₅H₁₂N groups"}, {"frequency_cm-1": 147, "symmetry": "A (∥ b)", "relative_intensity": 0, "raman_active": true, "kinetic_energy": "O 56%, C 31%"}, {"frequency_cm-1": 155, "symmetry": "A (∥ b)", "relative_intensity": 1, "raman_active": true, "kinetic_energy": "O 61%, C 19%"}, {"frequency_cm-1": 157, "symmetry": "B (⊥ b)", "relative_intensity": 0, "raman_active": true, "kinetic_energy": "O 52%, C 22%, H 20%"}, {"frequency_cm-1": 167, "symmetry": "A (∥ b)", "relative_intensity": 0, "raman_active": true, "kinetic_energy": "O 51%, C 31%"}, {"frequency_cm-1": 167, "symmetry": "B (⊥ b)", "relative_intensity": 0, "raman_active": true, "kinetic_energy": "O 77%, C 15%"}, {"frequency_cm-1": 177, "symmetry": "B (⊥ b)", "relative_intensity": 0, "raman_active": true, "kinetic_energy": "C 34%, O 33%, H 24%"}, {"frequency_cm-1": 179, "symmetry": "A (∥ b)", "relative_intensity": 0, "raman_active": true, "kinetic_energy": "O 45%, H 23%, C 23%"}, {"frequency_cm-1": 197, "symmetry": "A (∥ b)", "relative_intensity": 0, "raman_active": true, "kinetic_energy": "O 72%, C 17%", "motion": "bends C₄H₅O₆ groups"}, {"frequency_cm-1": 197, "symmetry": "B (⊥ b)", "relative_intensity": 2, "raman_active": true, "kinetic_energy": "O 73%, C 16%", "motion": "bends C₄H₅O₆ groups"}, {"frequency_cm-1": 219, "symmetry": "A (∥ b)", "relative_intensity": 0, "raman_active": true, "kinetic_energy": "C 38%, H 35%, O 27%", "motion": "bends C₅H₁₂N groups"}, {"frequency_cm-1": 220, "symmetry": "B (⊥ b)", "relative_intensity": 0, "raman_active": true, "kinetic_energy": "C 43%, H 40%, O 16%", "motion": "bends C₅H₁₂N groups"}, {"frequency_cm-1": 242, "symmetry": "A (∥ b)", "relative_intensity": 0, "raman_active": true, "kinetic_energy": "H 34%, O 28%, N 21%"}, {"frequency_cm-1": 246, "symmetry": "B (⊥ b)", "relative_intensity": 2, "raman_active": true, "kinetic_energy": "O 36%, H 31%, N 20%"}, {"frequency_cm-1": 263, "symmetry": "B (⊥ b)", "relative_intensity": 1, "raman_active": true, "kinetic_energy": "H 78%", "motion": "bends C₅H₁₂N groups"}, {"frequency_cm-1": 263, "symmetry": "A (∥ b)", "relative_intensity": 0, "raman_active": true, "kinetic_energy": "H 79%", "motion": "bends C₅H₁₂N groups"}, {"frequency_cm-1": 270, "symmetry": "A (∥ b)", "relative_intensity": 0, "raman_active": true, "kinetic_energy": "O 89%", "motion": "bends C₄H₅O₆ groups"}, {"frequency_cm-1": 271, "symmetry": "B (⊥ b)", "relative_intensity": 2, "raman_active": true, "kinetic_energy": "O 89%", "motion": "bends C₄H₅O₆ groups"}, {"frequency_cm-1": 303, "symmetry": "A (∥ b)", "relative_intensity": 0, "raman_active": true, "kinetic_energy": "O 80%", "motion": "bends C₄H₅O₆ groups"}, {"frequency_cm-1": 303, "symmetry": "B (⊥ b)", "relative_intensity": 0, "raman_active": true, "kinetic_energy": "O 81%", "motion": "bends C₄H₅O₆ groups"}, {"frequency_cm-1": 334, "symmetry": "B (⊥ b)", "relative_intensity": 0, "raman_active": true, "kinetic_energy": "C 53%, H 38%", "motion": "bends C₅H₁₂N groups"}, {"frequency_cm-1": 335, "symmetry": "A (∥ b)", "relative_intensity": 0, "raman_active": true, "kinetic_energy": "C 52%, H 38%", "motion": "bends C₅H₁₂N groups"}, {"frequency_cm-1": 362, "symmetry": "A (∥ b)", "relative_intensity": 0, "raman_active": true, "kinetic_energy": "O 82%", "motion": "bends C₄H₅O₆ groups"}, {"frequency_cm-1": 363, "symmetry": "B (⊥ b)", "relative_intensity": 0, "raman_active": true, "kinetic_energy": "O 82%", "motion": "bends C₄H₅O₆ groups"}, {"frequency_cm-1": 408, "symmetry": "A (∥ b)", "relative_intensity": 0, "raman_active": true, "kinetic_energy": "O 62%, C 23%, H 16%", "motion": "bends C₄H₅O₆ groups"}, {"frequency_cm-1": 409, "symmetry": "B (⊥ b)", "relative_intensity": 11, "raman_active": true, "kinetic_energy": "O 61%, C 22%, H 16%", "motion": "bends C₄H₅O₆ groups"}, {"frequency_cm-1": 461, "symmetry": "A (∥ b)", "relative_intensity": 0, "raman_active": true, "kinetic_energy": "H 54%, C 33%", "motion": "bends C₅H₁₂N groups"}, {"frequency_cm-1": 461, "symmetry": "B (⊥ b)", "relative_intensity": 0, "raman_active": true, "kinetic_energy": "H 48%, C 41%", "motion": "bends C₅H₁₂N groups"}, {"frequency_cm-1": 463, "symmetry": "A (∥ b)", "relative_intensity": 2, "raman_active": true, "kinetic_energy": "H 63%, C 19%, O 15%", "motion": "bends C₄H₅O₆ groups"}, {"frequency_cm-1": 467, "symmetry": "B (⊥ b)", "relative_intensity": 23, "raman_active": true, "kinetic_energy": "H 67%, O 20%", "motion": "bends C₄H₅O₆ groups"}, {"frequency_cm-1": 523, "symmetry": "A (∥ b)", "relative_intensity": 0, "raman_active": true, "kinetic_energy": "O 61%, H 22%, C 16%", "motion": "bends C₄H₅O₆ groups"}, {"frequency_cm-1": 523, "symmetry": "B (⊥ b)", "relative_intensity": 0, "raman_active": true, "kinetic_energy": "O 59%, H 24%, C 17%", "motion": "bends C₄H₅O₆ groups"}, {"frequency_cm-1": 549, "symmetry": "A (∥ b)", "relative_intensity": 0, "raman_active": true, "kinetic_energy": "C 60%, H 35%", "motion": "bends C₅H₁₂N groups"}, {"frequency_cm-1": 549, "symmetry": "B (⊥ b)", "relative_intensity": 0, "raman_active": true, "kinetic_energy": "C 59%, H 35%", "motion": "bends C₅H₁₂N groups"}, {"frequency_cm-1": 566, "symmetry": "A (∥ b)", "relative_intensity": 1, "raman_active": true, "kinetic_energy": "O 60%, C 36%", "motion": "bends C₄H₅O₆ groups"}, {"frequency_cm-1": 568, "symmetry": "B (⊥ b)", "relative_intensity": 6, "raman_active": true, "kinetic_energy": "O 60%, C 36%", "motion": "bends C₄H₅O₆ groups"}, {"frequency_cm-1": 610, "symmetry": "A (∥ b)", "relative_intensity": 0, "raman_active": true, "kinetic_energy": "C 55%, O 33%", "motion": "bends C₄H₅O₆ groups"}, {"frequency_cm-1": 610, "symmetry": "B (⊥ b)", "relative_intensity": 3, "raman_active": true, "kinetic_energy": "C 54%, O 33%", "motion": "bends C₄H₅O₆ groups"}, {"frequency_cm-1": 614, "symmetry": "A (∥ b)", "relative_intensity": 0, "raman_active": true, "kinetic_energy": "O 51%, C 42%", "motion": "bends C₄H₅O₆ groups"}, {"frequency_cm-1": 615, "symmetry": "B (⊥ b)", "relative_intensity": 19, "raman_active": true, "kinetic_energy": "O 51%, C 42%", "motion": "bends C₄H₅O₆ groups"}, {"frequency_cm-1": 640, "symmetry": "A (∥ b)", "relative_intensity": 0, "raman_active": true, "kinetic_energy": "C 52%, H 33%", "motion": "bends C₅H₁₂N groups"}, {"frequency_cm-1": 640, "symmetry": "B (⊥ b)", "relative_intensity": 0, "raman_active": true, "kinetic_energy": "C 52%, H 33%", "motion": "bends C₅H₁₂N groups"}, {"frequency_cm-1": 681, "symmetry": "A (∥ b)", "relative_intensity": 0, "raman_active": true, "kinetic_energy": "O 46%, C 35%, H 19%", "motion": "bends C₄H₅O₆ groups"}, {"frequency_cm-1": 681, "symmetry": "B (⊥ b)", "relative_intensity": 0, "raman_active": true, "kinetic_energy": "O 47%, C 35%, H 19%", "motion": "bends C₄H₅O₆ groups"}, {"frequency_cm-1": 746, "symmetry": "A (∥ b)", "relative_intensity": 0, "raman_active": true, "kinetic_energy": "H 84%", "motion": "bends C₄H₅O₆ groups"}, {"frequency_cm-1": 746, "symmetry": "B (⊥ b)", "relative_intensity": 11, "raman_active": true, "kinetic_energy": "H 84%", "motion": "bends C₄H₅O₆ groups"}, {"frequency_cm-1": 792, "symmetry": "A (∥ b)", "relative_intensity": 0, "raman_active": true, "kinetic_energy": "O 51%, C 39%", "motion": "bends C₄H₅O₆ groups"}, {"frequency_cm-1": 792, "symmetry": "B (⊥ b)", "relative_intensity": 1, "raman_active": true, "kinetic_energy": "O 48%, C 38%", "motion": "bends C₄H₅O₆ groups"}, {"frequency_cm-1": 807, "symmetry": "A (∥ b)", "relative_intensity": 0, "raman_active": true, "kinetic_energy": "H 59%, C 30%", "motion": "bends C₅H₁₂N groups"}, {"frequency_cm-1": 808, "symmetry": "B (⊥ b)", "relative_intensity": 2, "raman_active": true, "kinetic_energy": "H 55%, C 31%", "motion": "bends C₅H₁₂N groups"}, {"frequency_cm-1": 838, "symmetry": "B (⊥ b)", "relative_intensity": 1, "raman_active": true, "kinetic_energy": "H 44%, C 43%", "motion": "bends C₅H₁₂N groups"}, {"frequency_cm-1": 839, "symmetry": "A (∥ b)", "relative_intensity": 0, "raman_active": true, "kinetic_energy": "H 48%, C 37%", "motion": "bends C₅H₁₂N groups"}, {"frequency_cm-1": 841, "symmetry": "B (⊥ b)", "relative_intensity": 2, "raman_active": true, "kinetic_energy": "C 48%, H 23%, N 15%"}, {"frequency_cm-1": 842, "symmetry": "A (∥ b)", "relative_intensity": 0, "raman_active": true, "kinetic_energy": "C 60%, O 22%, H 15%", "motion": "bends C₄H₅O₆ groups"}, {"frequency_cm-1": 847, "symmetry": "A (∥ b)", "relative_intensity": 0, "raman_active": true, "kinetic_energy": "H 51%, C 30%, N 18%", "motion": "bends C₅H₁₂N groups"}, {"frequency_cm-1": 848, "symmetry": "B (⊥ b)", "relative_intensity": 0, "raman_active": true, "kinetic_energy": "H 48%, C 36%"}, {"frequency_cm-1": 892, "symmetry": "A (∥ b)", "relative_intensity": 0, "raman_active": true, "kinetic_energy": "C 60%, H 21%, O 19%"}, {"frequency_cm-1": 892, "symmetry": "B (⊥ b)", "relative_intensity": 0, "raman_active": true, "kinetic_energy": "C 60%, H 21%, O 19%"}, {"frequency_cm-1": 902, "symmetry": "A (∥ b)", "relative_intensity": 0, "raman_active": true, "kinetic_energy": "C 48%, O 33%, H 18%", "motion": "stretches C–C"}, {"frequency_cm-1": 902, "symmetry": "B (⊥ b)", "relative_intensity": 11, "raman_active": true, "kinetic_energy": "C 48%, O 34%, H 17%", "motion": "stretches C–C"}, {"frequency_cm-1": 907, "symmetry": "B (⊥ b)", "relative_intensity": 0, "raman_active": true, "kinetic_energy": "C 44%, H 34%, N 19%"}, {"frequency_cm-1": 908, "symmetry": "A (∥ b)", "relative_intensity": 0, "raman_active": true, "kinetic_energy": "C 44%, H 34%, N 18%"}, {"frequency_cm-1": 913, "symmetry": "B (⊥ b)", "relative_intensity": 0, "raman_active": true, "kinetic_energy": "C 61%, H 38%"}, {"frequency_cm-1": 913, "symmetry": "A (∥ b)", "relative_intensity": 0, "raman_active": true, "kinetic_energy": "C 62%, H 37%"}, {"frequency_cm-1": 960, "symmetry": "B (⊥ b)", "relative_intensity": 1, "raman_active": true, "kinetic_energy": "H 72%, C 19%", "motion": "bends C₅H₁₂N groups"}, {"frequency_cm-1": 960, "symmetry": "A (∥ b)", "relative_intensity": 0, "raman_active": true, "kinetic_energy": "H 72%, C 19%", "motion": "bends C₅H₁₂N groups"}, {"frequency_cm-1": 986, "symmetry": "A (∥ b)", "relative_intensity": 0, "raman_active": true, "kinetic_energy": "H 55%, C 37%", "motion": "bends C₅H₁₂N groups"}, {"frequency_cm-1": 986, "symmetry": "B (⊥ b)", "relative_intensity": 0, "raman_active": true, "kinetic_energy": "H 55%, C 38%", "motion": "bends C₅H₁₂N groups"}, {"frequency_cm-1": 998, "symmetry": "A (∥ b)", "relative_intensity": 0, "raman_active": true, "kinetic_energy": "C 47%, H 35%, O 15%"}, {"frequency_cm-1": 998, "symmetry": "B (⊥ b)", "relative_intensity": 2, "raman_active": true, "kinetic_energy": "C 48%, H 34%, O 16%"}, {"frequency_cm-1": 1007, "symmetry": "B (⊥ b)", "relative_intensity": 0, "raman_active": true, "kinetic_energy": "H 53%, C 33%", "motion": "bends C₅H₁₂N groups"}, {"frequency_cm-1": 1007, "symmetry": "A (∥ b)", "relative_intensity": 0, "raman_active": true, "kinetic_energy": "H 51%, C 34%"}, {"frequency_cm-1": 1042, "symmetry": "B (⊥ b)", "relative_intensity": 0, "raman_active": true, "kinetic_energy": "H 49%, C 44%"}, {"frequency_cm-1": 1042, "symmetry": "A (∥ b)", "relative_intensity": 0, "raman_active": true, "kinetic_energy": "H 49%, C 44%"}, {"frequency_cm-1": 1058, "symmetry": "A (∥ b)", "relative_intensity": 0, "raman_active": true, "kinetic_energy": "H 57%, C 40%", "motion": "bends C₅H₁₂N groups"}, {"frequency_cm-1": 1059, "symmetry": "B (⊥ b)", "relative_intensity": 0, "raman_active": true, "kinetic_energy": "H 57%, C 40%", "motion": "bends C₅H₁₂N groups"}, {"frequency_cm-1": 1080, "symmetry": "B (⊥ b)", "relative_intensity": 11, "raman_active": true, "kinetic_energy": "C 59%, O 30%", "motion": "stretches C–O"}, {"frequency_cm-1": 1080, "symmetry": "A (∥ b)", "relative_intensity": 0, "raman_active": true, "kinetic_energy": "C 59%, O 30%", "motion": "stretches C–O"}, {"frequency_cm-1": 1108, "symmetry": "A (∥ b)", "relative_intensity": 0, "raman_active": true, "kinetic_energy": "C 52%, H 46%", "motion": "bends C₅H₁₂N groups"}, {"frequency_cm-1": 1108, "symmetry": "B (⊥ b)", "relative_intensity": 2, "raman_active": true, "kinetic_energy": "C 52%, H 45%", "motion": "bends C₅H₁₂N groups"}, {"frequency_cm-1": 1130, "symmetry": "A (∥ b)", "relative_intensity": 5, "raman_active": true, "kinetic_energy": "C 59%, O 25%, H 16%", "motion": "stretches C–O"}, {"frequency_cm-1": 1133, "symmetry": "B (⊥ b)", "relative_intensity": 9, "raman_active": true, "kinetic_energy": "C 58%, O 24%, H 18%", "motion": "stretches C–O"}, {"frequency_cm-1": 1162, "symmetry": "A (∥ b)", "relative_intensity": 4, "raman_active": true, "kinetic_energy": "C 49%, H 47%", "motion": "bends C₅H₁₂N groups"}, {"frequency_cm-1": 1164, "symmetry": "B (⊥ b)", "relative_intensity": 0, "raman_active": true, "kinetic_energy": "C 49%, H 47%", "motion": "bends C₅H₁₂N groups"}, {"frequency_cm-1": 1204, "symmetry": "A (∥ b)", "relative_intensity": 10, "raman_active": true, "kinetic_energy": "H 52%, C 25%, O 22%"}, {"frequency_cm-1": 1210, "symmetry": "B (⊥ b)", "relative_intensity": 47, "raman_active": true, "kinetic_energy": "H 58%, C 31%"}, {"frequency_cm-1": 1211, "symmetry": "A (∥ b)", "relative_intensity": 0, "raman_active": true, "kinetic_energy": "H 68%, C 31%", "motion": "bends C₅H₁₂N groups"}, {"frequency_cm-1": 1211, "symmetry": "B (⊥ b)", "relative_intensity": 39, "raman_active": true, "kinetic_energy": "H 66%, C 24%"}, {"frequency_cm-1": 1229, "symmetry": "A (∥ b)", "relative_intensity": 2, "raman_active": true, "kinetic_energy": "H 71%, C 26%", "motion": "bends C₅H₁₂N groups"}, {"frequency_cm-1": 1229, "symmetry": "B (⊥ b)", "relative_intensity": 2, "raman_active": true, "kinetic_energy": "H 72%, C 26%", "motion": "bends C₅H₁₂N groups"}, {"frequency_cm-1": 1244, "symmetry": "A (∥ b)", "relative_intensity": 5, "raman_active": true, "kinetic_energy": "H 76%, C 17%", "motion": "bends C₄H₅O₆ groups"}, {"frequency_cm-1": 1249, "symmetry": "B (⊥ b)", "relative_intensity": 15, "raman_active": true, "kinetic_energy": "H 75%, C 18%", "motion": "bends C₄H₅O₆ groups"}, {"frequency_cm-1": 1261, "symmetry": "A (∥ b)", "relative_intensity": 0, "raman_active": true, "kinetic_energy": "H 67%, C 25%", "motion": "bends C₅H₁₂N groups"}, {"frequency_cm-1": 1261, "symmetry": "B (⊥ b)", "relative_intensity": 0, "raman_active": true, "kinetic_energy": "H 69%, C 24%", "motion": "bends C₅H₁₂N groups"}, {"frequency_cm-1": 1266, "symmetry": "A (∥ b)", "relative_intensity": 3, "raman_active": true, "kinetic_energy": "H 56%, C 30%"}, {"frequency_cm-1": 1268, "symmetry": "B (⊥ b)", "relative_intensity": 62, "raman_active": true, "kinetic_energy": "H 48%, C 33%, O 19%"}, {"frequency_cm-1": 1301, "symmetry": "A (∥ b)", "relative_intensity": 0, "raman_active": true, "kinetic_energy": "H 73%, C 27%", "motion": "bends C₅H₁₂N groups"}, {"frequency_cm-1": 1301, "symmetry": "B (⊥ b)", "relative_intensity": 0, "raman_active": true, "kinetic_energy": "H 72%, C 27%", "motion": "bends C₅H₁₂N groups"}, {"frequency_cm-1": 1305, "symmetry": "B (⊥ b)", "relative_intensity": 0, "raman_active": true, "kinetic_energy": "H 86%", "motion": "bends C₄H₅O₆ groups"}, {"frequency_cm-1": 1305, "symmetry": "A (∥ b)", "relative_intensity": 0, "raman_active": true, "kinetic_energy": "H 85%", "motion": "bends C₄H₅O₆ groups"}, {"frequency_cm-1": 1315, "symmetry": "A (∥ b)", "relative_intensity": 0, "raman_active": true, "kinetic_energy": "H 84%"}, {"frequency_cm-1": 1319, "symmetry": "B (⊥ b)", "relative_intensity": 1, "raman_active": true, "kinetic_energy": "H 83%"}, {"frequency_cm-1": 1323, "symmetry": "B (⊥ b)", "relative_intensity": 7, "raman_active": true, "kinetic_energy": "H 88%"}, {"frequency_cm-1": 1325, "symmetry": "A (∥ b)", "relative_intensity": 2, "raman_active": true, "kinetic_energy": "H 84%", "motion": "bends C₄H₅O₆ groups"}, {"frequency_cm-1": 1329, "symmetry": "B (⊥ b)", "relative_intensity": 2, "raman_active": true, "kinetic_energy": "H 78%, C 18%", "motion": "bends C₄H₅O₆ groups"}, {"frequency_cm-1": 1330, "symmetry": "A (∥ b)", "relative_intensity": 0, "raman_active": true, "kinetic_energy": "H 82%", "motion": "bends C₄H₅O₆ groups"}, {"frequency_cm-1": 1338, "symmetry": "A (∥ b)", "relative_intensity": 0, "raman_active": true, "kinetic_energy": "H 80%, C 19%", "motion": "bends C₅H₁₂N groups"}, {"frequency_cm-1": 1338, "symmetry": "B (⊥ b)", "relative_intensity": 0, "raman_active": true, "kinetic_energy": "H 79%, C 20%", "motion": "bends C₅H₁₂N groups"}, {"frequency_cm-1": 1364, "symmetry": "A (∥ b)", "relative_intensity": 0, "raman_active": true, "kinetic_energy": "H 70%, C 27%", "motion": "bends C₅H₁₂N groups"}, {"frequency_cm-1": 1364, "symmetry": "B (⊥ b)", "relative_intensity": 1, "raman_active": true, "kinetic_energy": "H 70%, C 27%", "motion": "bends C₅H₁₂N groups"}, {"frequency_cm-1": 1375, "symmetry": "B (⊥ b)", "relative_intensity": 0, "raman_active": true, "kinetic_energy": "H 74%, C 23%", "motion": "bends C₅H₁₂N groups"}, {"frequency_cm-1": 1376, "symmetry": "A (∥ b)", "relative_intensity": 0, "raman_active": true, "kinetic_energy": "H 74%, C 24%", "motion": "bends C₅H₁₂N groups"}, {"frequency_cm-1": 1383, "symmetry": "A (∥ b)", "relative_intensity": 5, "raman_active": true, "kinetic_energy": "H 68%, C 25%", "motion": "bends C₄H₅O₆ groups"}, {"frequency_cm-1": 1384, "symmetry": "B (⊥ b)", "relative_intensity": 8, "raman_active": true, "kinetic_energy": "H 63%, C 30%"}, {"frequency_cm-1": 1386, "symmetry": "A (∥ b)", "relative_intensity": 0, "raman_active": true, "kinetic_energy": "H 69%, C 25%", "motion": "bends C₅H₁₂N groups"}, {"frequency_cm-1": 1388, "symmetry": "B (⊥ b)", "relative_intensity": 10, "raman_active": true, "kinetic_energy": "H 72%, C 22%", "motion": "bends C₅H₁₂N groups"}, {"frequency_cm-1": 1395, "symmetry": "A (∥ b)", "relative_intensity": 0, "raman_active": true, "kinetic_energy": "C 45%, H 36%, O 19%"}, {"frequency_cm-1": 1397, "symmetry": "B (⊥ b)", "relative_intensity": 12, "raman_active": true, "kinetic_energy": "C 46%, H 34%, O 20%", "motion": "stretches C–O"}, {"frequency_cm-1": 1401, "symmetry": "B (⊥ b)", "relative_intensity": 0, "raman_active": true, "kinetic_energy": "H 77%, C 21%", "motion": "bends C₅H₁₂N groups"}, {"frequency_cm-1": 1401, "symmetry": "A (∥ b)", "relative_intensity": 0, "raman_active": true, "kinetic_energy": "H 74%, C 23%", "motion": "bends C₅H₁₂N groups"}, {"frequency_cm-1": 1439, "symmetry": "A (∥ b)", "relative_intensity": 16, "raman_active": true, "kinetic_energy": "H 63%, C 22%"}, {"frequency_cm-1": 1449, "symmetry": "B (⊥ b)", "relative_intensity": 11, "raman_active": true, "kinetic_energy": "H 70%, C 18%"}, {"frequency_cm-1": 1452, "symmetry": "B (⊥ b)", "relative_intensity": 15, "raman_active": true, "kinetic_energy": "H 86%", "motion": "bends C₅H₁₂N groups"}, {"frequency_cm-1": 1453, "symmetry": "A (∥ b)", "relative_intensity": 5, "raman_active": true, "kinetic_energy": "H 85%", "motion": "bends C₅H₁₂N groups"}, {"frequency_cm-1": 1462, "symmetry": "A (∥ b)", "relative_intensity": 0, "raman_active": true, "kinetic_energy": "H 86%", "motion": "bends C₅H₁₂N groups"}, {"frequency_cm-1": 1463, "symmetry": "B (⊥ b)", "relative_intensity": 6, "raman_active": true, "kinetic_energy": "H 84%", "motion": "bends C₅H₁₂N groups"}, {"frequency_cm-1": 1471, "symmetry": "A (∥ b)", "relative_intensity": 0, "raman_active": true, "kinetic_energy": "H 73%, C 20%", "motion": "bends C₅H₁₂N groups"}, {"frequency_cm-1": 1473, "symmetry": "B (⊥ b)", "relative_intensity": 1, "raman_active": true, "kinetic_energy": "H 84%", "motion": "bends C₅H₁₂N groups"}, {"frequency_cm-1": 1484, "symmetry": "A (∥ b)", "relative_intensity": 2, "raman_active": true, "kinetic_energy": "H 85%", "motion": "bends C₅H₁₂N groups"}, {"frequency_cm-1": 1486, "symmetry": "B (⊥ b)", "relative_intensity": 0, "raman_active": true, "kinetic_energy": "H 90%", "motion": "bends C₅H₁₂N groups"}, {"frequency_cm-1": 1488, "symmetry": "B (⊥ b)", "relative_intensity": 2, "raman_active": true, "kinetic_energy": "H 62%, C 26%"}, {"frequency_cm-1": 1489, "symmetry": "A (∥ b)", "relative_intensity": 2, "raman_active": true, "kinetic_energy": "H 75%, C 18%", "motion": "bends C₅H₁₂N groups"}, {"frequency_cm-1": 1492, "symmetry": "A (∥ b)", "relative_intensity": 0, "raman_active": true, "kinetic_energy": "H 84%", "motion": "bends C₅H₁₂N groups"}, {"frequency_cm-1": 1492, "symmetry": "B (⊥ b)", "relative_intensity": 0, "raman_active": true, "kinetic_energy": "H 79%, C 16%", "motion": "bends C₅H₁₂N groups"}, {"frequency_cm-1": 1500, "symmetry": "B (⊥ b)", "relative_intensity": 2, "raman_active": true, "kinetic_energy": "H 88%", "motion": "bends C₅H₁₂N groups"}, {"frequency_cm-1": 1504, "symmetry": "A (∥ b)", "relative_intensity": 0, "raman_active": true, "kinetic_energy": "H 88%", "motion": "bends C₅H₁₂N groups"}, {"frequency_cm-1": 1510, "symmetry": "A (∥ b)", "relative_intensity": 4, "raman_active": true, "kinetic_energy": "H 73%, C 22%", "motion": "bends C₄H₅O₆ groups"}, {"frequency_cm-1": 1515, "symmetry": "B (⊥ b)", "relative_intensity": 3, "raman_active": true, "kinetic_energy": "H 72%, C 23%", "motion": "bends C₄H₅O₆ groups"}, {"frequency_cm-1": 1671, "symmetry": "A (∥ b)", "relative_intensity": 4, "raman_active": true, "kinetic_energy": "H 54%, C 30%"}, {"frequency_cm-1": 1673, "symmetry": "B (⊥ b)", "relative_intensity": 15, "raman_active": true, "kinetic_energy": "H 51%, C 32%, O 15%"}, {"frequency_cm-1": 1696, "symmetry": "A (∥ b)", "relative_intensity": 3, "raman_active": true, "kinetic_energy": "H 47%, C 34%, O 16%"}, {"frequency_cm-1": 1698, "symmetry": "B (⊥ b)", "relative_intensity": 13, "raman_active": true, "kinetic_energy": "H 51%, C 32%, O 15%"}, {"frequency_cm-1": 1834, "symmetry": "A (∥ b)", "relative_intensity": 24, "raman_active": true, "kinetic_energy": "H 41%, C 39%, O 19%", "motion": "stretches C–O"}, {"frequency_cm-1": 1845, "symmetry": "B (⊥ b)", "relative_intensity": 100, "raman_active": true, "kinetic_energy": "C 41%, H 38%, O 20%", "motion": "stretches C–O"}, {"frequency_cm-1": 3015, "symmetry": "A (∥ b)", "relative_intensity": 0, "raman_active": true, "kinetic_energy": "H 93%", "motion": "stretches C–H"}, {"frequency_cm-1": 3015, "symmetry": "B (⊥ b)", "relative_intensity": 1, "raman_active": true, "kinetic_energy": "H 93%", "motion": "stretches C–H"}, {"frequency_cm-1": 3018, "symmetry": "A (∥ b)", "relative_intensity": 0, "raman_active": true, "kinetic_energy": "H 93%", "motion": "stretches C–H"}, {"frequency_cm-1": 3018, "symmetry": "B (⊥ b)", "relative_intensity": 1, "raman_active": true, "kinetic_energy": "H 93%", "motion": "stretches C–H"}, {"frequency_cm-1": 3023, "symmetry": "A (∥ b)", "relative_intensity": 1, "raman_active": true, "kinetic_energy": "H 93%", "motion": "stretches C–H"}, {"frequency_cm-1": 3024, "symmetry": "B (⊥ b)", "relative_intensity": 0, "raman_active": true, "kinetic_energy": "H 93%", "motion": "stretches C–H"}, {"frequency_cm-1": 3035, "symmetry": "A (∥ b)", "relative_intensity": 0, "raman_active": true, "kinetic_energy": "H 97%", "motion": "stretches C–H symmetrically"}, {"frequency_cm-1": 3035, "symmetry": "B (⊥ b)", "relative_intensity": 0, "raman_active": true, "kinetic_energy": "H 97%", "motion": "stretches C–H symmetrically"}, {"frequency_cm-1": 3038, "symmetry": "A (∥ b)", "relative_intensity": 0, "raman_active": true, "kinetic_energy": "H 94%", "motion": "stretches C–H"}, {"frequency_cm-1": 3039, "symmetry": "B (⊥ b)", "relative_intensity": 0, "raman_active": true, "kinetic_energy": "H 94%", "motion": "stretches C–H"}, {"frequency_cm-1": 3058, "symmetry": "A (∥ b)", "relative_intensity": 0, "raman_active": true, "kinetic_energy": "H 92%", "motion": "stretches C–H"}, {"frequency_cm-1": 3058, "symmetry": "B (⊥ b)", "relative_intensity": 3, "raman_active": true, "kinetic_energy": "H 92%", "motion": "stretches C–H"}, {"frequency_cm-1": 3080, "symmetry": "A (∥ b)", "relative_intensity": 0, "raman_active": true, "kinetic_energy": "H 95%", "motion": "stretches C–H symmetrically"}, {"frequency_cm-1": 3080, "symmetry": "B (⊥ b)", "relative_intensity": 2, "raman_active": true, "kinetic_energy": "H 95%", "motion": "stretches C–H symmetrically"}, {"frequency_cm-1": 3100, "symmetry": "A (∥ b)", "relative_intensity": 9, "raman_active": true, "kinetic_energy": "H 91%", "motion": "stretches C–H antisymmetrically"}, {"frequency_cm-1": 3101, "symmetry": "B (⊥ b)", "relative_intensity": 2, "raman_active": true, "kinetic_energy": "H 91%", "motion": "stretches C–H antisymmetrically"}, {"frequency_cm-1": 3103, "symmetry": "A (∥ b)", "relative_intensity": 9, "raman_active": true, "kinetic_energy": "H 92%"}, {"frequency_cm-1": 3106, "symmetry": "B (⊥ b)", "relative_intensity": 45, "raman_active": true, "kinetic_energy": "H 91%", "motion": "stretches N–H"}, {"frequency_cm-1": 3109, "symmetry": "B (⊥ b)", "relative_intensity": 0, "raman_active": true, "kinetic_energy": "H 91%", "motion": "stretches C–H antisymmetrically"}, {"frequency_cm-1": 3109, "symmetry": "A (∥ b)", "relative_intensity": 0, "raman_active": true, "kinetic_energy": "H 91%", "motion": "stretches C–H antisymmetrically"}, {"frequency_cm-1": 3127, "symmetry": "A (∥ b)", "relative_intensity": 0, "raman_active": true, "kinetic_energy": "H 91%", "motion": "stretches C–H antisymmetrically"}, {"frequency_cm-1": 3127, "symmetry": "B (⊥ b)", "relative_intensity": 0, "raman_active": true, "kinetic_energy": "H 91%", "motion": "stretches C–H antisymmetrically"}, {"frequency_cm-1": 3134, "symmetry": "A (∥ b)", "relative_intensity": 0, "raman_active": true, "kinetic_energy": "H 90%", "motion": "stretches C–H antisymmetrically"}, {"frequency_cm-1": 3134, "symmetry": "B (⊥ b)", "relative_intensity": 0, "raman_active": true, "kinetic_energy": "H 90%", "motion": "stretches C–H antisymmetrically"}, {"frequency_cm-1": 3141, "symmetry": "A (∥ b)", "relative_intensity": 0, "raman_active": true, "kinetic_energy": "H 92%", "motion": "stretches C–H"}, {"frequency_cm-1": 3141, "symmetry": "B (⊥ b)", "relative_intensity": 0, "raman_active": true, "kinetic_energy": "H 92%", "motion": "stretches C–H"}, {"frequency_cm-1": 3192, "symmetry": "A (∥ b)", "relative_intensity": 37, "raman_active": true, "kinetic_energy": "H 94%", "motion": "stretches N–H"}, {"frequency_cm-1": 3202, "symmetry": "B (⊥ b)", "relative_intensity": 19, "raman_active": true, "kinetic_energy": "H 94%", "motion": "stretches N–H"}, {"frequency_cm-1": 3418, "symmetry": "A (∥ b)", "relative_intensity": 0, "raman_active": true, "kinetic_energy": "H 94%", "motion": "stretches O–H"}, {"frequency_cm-1": 3418, "symmetry": "B (⊥ b)", "relative_intensity": 66, "raman_active": true, "kinetic_energy": "H 94%", "motion": "stretches O–H"}, {"frequency_cm-1": 3601, "symmetry": "A (∥ b)", "relative_intensity": 0, "raman_active": true, "kinetic_energy": "H 94%", "motion": "stretches O–H"}, {"frequency_cm-1": 3601, "symmetry": "B (⊥ b)", "relative_intensity": 27, "raman_active": true, "kinetic_energy": "H 94%", "motion": "stretches O–H"}]}, "ground_state": {"method": "r²SCAN+rVV10", "program": "dft", "energy_above_hull_meV_per_atom": 132, "magnetic_order": "none"}, "notes_on_the_results": {"notes": ["The Born charges, as means over directions and each element's atoms, are 0.53 for C, 0.21 for H, −1.27 for O and −0.69 for N. A line's dipole needn't follow from the mean Born charges, since their principal values run from −0.24 to 2.72 for C, from −0.22 to 2.60 for H and from −2.72 to −0.46 for O.", "The lowest vibration at Γ, at 21 cm⁻¹, is too near zero to tell whether the crystal would distort.", "A proton lies in a short hydrogen bond, which harmonic vibrations describe poorly.", "The remaining notes are on the crystal's structure and ground state.", "Its volume ends 7% smaller than in the measured structure from which it began. The calculation leaves out thermal and zero-point expansion."]}, "run_times": {"this_property": ["r²SCAN+rVV10 finite-difference Γ-point phonons with their ground state (66 atoms, 20 k-points): 20 min on 16 vCPUs (Intel Xeon).", "r²SCAN DFPT permittivity and Born charges with their ground state (66 atoms, 20 k-points, further k-points of its own for the field's response): 41 s on 16 vCPUs (Intel Xeon).", "Together these used 5.4 vCPU-hours."]}}